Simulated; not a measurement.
{"property": "how strain changes a hop's barrier", "host": "fcc Ag", "formula": "Ag", "defect": "Ti on a site of Ag paired with a vacancy of Ag", "symbol": "Ti_Ag–v_Ag", "method": "Plane-wave PAW DFT, in a supercell of 108 sites with 4×4×4 k-points, Methfessel–Paxton smearing of 0.2 eV and the defect's own symmetry, at 0 K and without vibrations, dispersion or spin–orbit coupling. The starts are the lowest form and the highest saddle of the lowest path for long-range travel that a search with elastic bands had found in r²SCAN, without strain and with an older build. That path keeps the vacancy within 4.2 Å of the guest. PBEsol relaxed the atoms to 0.005 eV/Å without strain, and to 0.01 at each strain of the series. The saddle, to twice those forces, came from a minimum-mode search on 2×2×2 k-points that tested its curvature and order once but not its ends, and was mostly followed by relaxations across that mode and our own Newton steps along it. r²SCAN and RPBE each moved the atoms again, without strain. Each method has its own lattice and elastic constants, and its cutoff's middle is 390 eV in PBEsol, 450 eV in r²SCAN and 390 eV in RPBE. Each relaxed cell was searched for lower electronic states of that symmetry. A strained one starts from the unstrained structure and magnetic order, so another form may come lower under strain. Dipoles come from the stress less the perfect supercell's, averaged over the defect's own symmetry.", "known_error": "This kind missed its check against measurements. The main methods missed five measured migration volumes, all small and four of them in metals, by 93% of their mean size on average, and one in its sign. PBEsol came within 15% on average of ten activation volumes of diffusion in Cu, Ag, Au and Al, but those are mostly the vacancy's formation. Five interstitials' anisotropies at rest in bcc metals came within 4% on average, though four were measured only as one range. No compound or saddle's anisotropy was checked. The k-mesh suits the barrier and the migration volume, in which its error mostly cancels, but is coarse for each state's own relaxation volume and dipole. ", "definitions": "Strain and stress are positive in tension. The conventional cell's a lies along x and its b in the plane of x and y, and tensors are listed as xx, yy, zz, yz, xz and xy. The elastic dipole is minus the formation energy's slope in the strain, with the atoms' chemical potentials fixed. The relaxation volume is that energy's slope in the pressure, where 1 Å³ is 6.24 meV/GPa. It's the crystal's change of volume at a fixed number of sites. An atom's listed neighbours are only its nearest, and may leave out bonds that are over about a tenth longer. So these volumes and the series leave out the new site that a vacancy's atom may take elsewhere, which its formation volume and enthalpy would include. The barrier is the saddle's energy over the lowest form's, which needn't lie beside it, and leaves out the defect's formation. The migration dipole is the saddle's less the mean over the lowest form's orientations, and a positive migration volume means that pressure raises the barrier. Under biaxial strain the crystal is a film on the named plane with a free face, and under uniaxial stress a bar along the named direction with free sides, both by linear elasticity. Slopes are for the printed orientation under each equivalent plane or direction. The series takes at each sign the one that lowers the energy most, as if the defect could turn, and does so for the form and the saddle separately, so it gives the easiest copy of this hop, which needn't be enough for long-range travel. The barrier's slopes hold only while a strain splits the lowest form's orientations by less than kT.", "notes": ["In this host even 6×6×6 k-points leave a solute's relaxation volume somewhat uncertain. ", "Another saddle on the path lay within 0.15 eV of this one, and could become the highest under strain.", "Another form lay within 0.15 eV of the lowest, and could fall below it under strain.", "In r²SCAN the program doubted the state or energy of the saddle (changed_orbitals).", "In PBEsol the search for lower electronic states lowered the saddle by 0.05 eV, and the values are for that lower state."], "host_crystal": {"space_group": "Fm-3m", "a_b_c_Å": {"PBEsol": [4.054, 4.054, 4.054], "r²SCAN": [4.105, 4.105, 4.105], "RPBE": [4.211, 4.211, 4.211]}, "volume_per_atom_Å3": {"PBEsol": 16.65, "r²SCAN": 17.29, "RPBE": 18.67}, "bulk_modulus_GPa": {"PBEsol": 119, "r²SCAN": 103, "RPBE": 74}, "elastic_constants_in_PBEsol_GPa": {"C11": 144, "C12": 106, "C44": 53}}, "lowest_form": {"structure_in_PBEsol": {"point_group_within_0.04_Å": "4mm", "in_words": "One Ti has 12 Ag at 2.85 Å, and lies on a site of Ag, which in the perfect crystal has 12 neighbours at a mean 2.87 Å. A site of Ag, which in the perfect crystal has 12 neighbours at a mean 2.87 Å, is empty, with 12 Ag at 2.82 to 2.83 Å from its middle. The largest moments, in μB, are 0.87 on Ti.", "nearest_atoms_Å": ["Ti 2.02 0.00 0.00", "Ag -0.01 1.99 0.00", "Ag -0.01 0.00 1.99", "Ag -2.02 2.00 2.00", "Ag -0.01 -1.99 0.00", "Ag -0.01 0.00 -1.99", "Ag -2.02 -2.00 2.00", "Ag -2.02 2.00 -2.00", "Ag -2.02 -2.00 -2.00", "Ag -4.03 2.00 0.00", "Ag -4.03 0.00 2.00", "Ag -4.03 -2.00 0.00", "Ag -4.03 0.00 -2.00", "Ag 2.02 2.01 2.01", "Ag 2.02 -2.01 2.01", "Ag 2.02 2.01 -2.01", "Ag 2.02 -2.01 -2.01", "Ag 4.05 2.02 0.00", "Ag 4.05 0.00 2.02", "Ag 4.05 -2.02 0.00"]}, "change_in_the_cell's_moment_μB": {"PBEsol": 1.4, "r²SCAN": 2.3, "RPBE": 2.1}, "guest's_moment_μB": {"PBEsol": 0.9, "r²SCAN": 1.5, "RPBE": 1.3}, "Bader_charges_and_volumes_in_PBEsol": "Ti +1.29 e and 11.5 Å³", "elastic_dipole_eV": {"PBEsol": [-4.2, -4.2, -4.2, 0.0, 0.0, 0.0], "r²SCAN": [-3.3, -3.1, -3.1, 0.0, 0.0, 0.0], "RPBE": [-2.4, -2.3, -2.3, 0.0, 0.0, 0.0]}, "relaxation_volume_Å3": {"PBEsol": -5.6, "r²SCAN": -4.9, "RPBE": -5.1}}, "saddle": {"structure_in_PBEsol": {"point_group_within_0.04_Å": "mmm", "in_words": "One Ti lies between the sites, with 4 Ag at 2.64 Å. A site of Ag, which in the perfect crystal has 12 neighbours at a mean 2.87 Å, is empty, with 7 Ag at 2.74 to 2.81 Å and 4 Ag at 3.00 Å from its middle. A second has the same distances. The largest moments, in μB, are 1.18 on Ti.", "nearest_atoms_Å": ["Ti 0.00 0.00 0.00", "Ag -1.04 -1.04 2.20", "Ag 1.04 1.04 2.20", "Ag -1.04 -1.04 -2.20", "Ag 1.04 1.04 -2.20", "Ag -2.92 -0.95 0.00", "Ag 0.95 2.92 0.00", "Ag 2.92 0.95 0.00", "Ag -0.95 -2.92 0.00", "Ag -2.99 2.99 0.00", "Ag 2.99 -2.99 0.00", "Ag -2.98 1.00 2.01", "Ag -1.00 2.98 2.01", "Ag 2.98 -1.00 2.01", "Ag 1.00 -2.98 2.01", "Ag -2.98 1.00 -2.01", "Ag -1.00 2.98 -2.01", "Ag 2.98 -1.00 -2.01", "Ag 1.00 -2.98 -2.01"]}, "change_in_the_cell's_moment_μB": {"PBEsol": 1.5, "r²SCAN": 2.0, "RPBE": 1.9}, "guest's_moment_μB": {"PBEsol": 1.2, "r²SCAN": 1.6, "RPBE": 1.6}, "Bader_charges_and_volumes_in_PBEsol": "Ti +1.27 e and 13.8 Å³", "elastic_dipole_eV": {"PBEsol": [-4.7, -4.7, 1.8, 0.0, 0.0, 0.7], "r²SCAN": [-3.2, -3.2, 1.6, 0.0, 0.0, 1.4], "RPBE": [-3.2, -3.2, 2.1, 0.0, 0.0, 0.7]}, "relaxation_volume_Å3": {"PBEsol": -3.4, "r²SCAN": -2.4, "RPBE": -3.1}}, "hop": {"largest_moves_between_its_ends": "Ti by (-1.9, 1.9, 0.0) Å", "barrier_eV": {"PBEsol": 0.83, "r²SCAN": 0.66, "RPBE": 0.72}, "migration_dipole_eV": {"PBEsol": [-0.6, -0.6, 6.0, 0.0, 0.0, 0.7], "r²SCAN": [0.0, 0.0, 4.8, 0.0, 0.0, 1.4], "RPBE": [-0.8, -0.8, 4.4, 0.0, 0.0, 0.7]}, "migration_volume_Å3": {"PBEsol": 2.2, "r²SCAN": 2.5, "RPBE": 2.1}, "slopes_of_the_barrier": {"meV_per_%_of_biaxial_strain": {"(1 1 1), (1 1 -1)": {"PBEsol": -9, "r²SCAN": 0, "RPBE": -2}, "(1 -1 -1), (1 -1 1)": {"PBEsol": -27, "r²SCAN": -35, "RPBE": -20}}, "meV_per_%_of_strain_under_uniaxial_stress": {"[1 0 0], [0 1 0]": {"PBEsol": 29, "r²SCAN": 20, "RPBE": 23}, "[0 0 1]": {"PBEsol": -64, "r²SCAN": -48, "RPBE": -51}}}, "classical_rates_with_an_assumed_prefactor_of_1e13_per_s": {"at_400_°C": {"log10_of_hops_per_s": {"PBEsol": 6.8, "r²SCAN": 8.1, "RPBE": 7.6}, "factor_at_1_GPa_of_pressure": {"PBEsol": 0.79, "r²SCAN": 0.76, "RPBE": 0.8}, "range_of_the_methods_in_decades": 1.3}}}, "agreement_of_the_methods": "Each of the defect's volumes and slopes has 3 methods. Of the 7 that aren't close to zero, they agree on every sign, and their range is a median 28% of the largest size.", "series_in_PBEsol": {"hydrostatic_pressure": {"volume_change_%": [-1.5, 0.0, 1.5], "pressure_GPa": [1.87, 0.0, -1.7], "lowest_form": {"mean_distance_from_Ti_to_its_12_nearest_Ag_Å": [2.836, 2.85, 2.864], "mean_distance_from_an_empty_site_of_Ag_to_its_neighbours_Å": [2.812, 2.828, 2.844]}, "saddle": {"mean_distance_from_Ti_to_its_4_nearest_Ag_Å": [2.626, 2.641, 2.656], "mean_distance_from_an_empty_site_of_Ag_to_its_neighbours_less_any_that_has_left_its_site_Å": [2.851, 2.867, 2.883]}, "barrier_eV": [0.859, 0.834, 0.811]}, "biaxial_strain_on_(1 1 1)_unless_another_is_named": {"strain_%": [-2.0, -1.0, 0.0, 1.0, 2.0], "stress_GPa": [-4.72, -2.18, 0.0, 1.84, 3.35], "volume_change_per_unit_strain": 1.12, "lowest_form": {"mean_distance_from_Ti_to_its_12_nearest_Ag_Å": [2.829, 2.84, 2.85, 2.861, 2.87], "mean_distance_from_an_empty_site_of_Ag_to_its_neighbours_Å": [2.801, 2.814, 2.828, 2.84, 2.854]}, "saddle": {"plane": ["(1 1 1)", "(1 1 1)", null, "(1 -1 -1)", "(1 -1 -1)"], "mean_distance_from_Ti_to_its_4_nearest_Ag_Å": [2.626, 2.634, 2.641, 2.656, 2.672], "mean_distance_from_an_empty_site_of_Ag_to_its_neighbours_less_any_that_has_left_its_site_Å": [2.845, 2.857, 2.867, 2.881, 2.895]}, "barrier_eV": [0.872, 0.848, 0.834, 0.806, 0.778]}, "uniaxial_stress_along_[1 0 0]_unless_another_is_named": {"strain_%": [-1.0, 0.0, 1.0], "stress_GPa": [-0.51, 0.0, 0.56], "volume_change_per_unit_strain": 0.15, "lowest_form": {"mean_distance_from_Ti_to_its_12_nearest_Ag_Å": [2.849, 2.85, 2.852], "mean_distance_from_an_empty_site_of_Ag_to_its_neighbours_Å": [2.826, 2.828, 2.83]}, "saddle": {"direction": ["[1 0 0]", null, "[0 0 1]"], "mean_distance_from_Ti_to_its_4_nearest_Ag_Å": [2.644, 2.641, 2.651], "mean_distance_from_an_empty_site_of_Ag_to_its_neighbours_less_any_that_has_left_its_site_Å": [2.866, 2.867, 2.869]}, "barrier_eV": [0.807, 0.834, 0.772]}}, "run_times": ["PBEsol relaxation and search for lower states of the perfect supercell, in the DFT code (108 atoms): 141 s on 16 vCPUs (AMD EPYC).", "PBEsol relaxation and search for lower states, in the DFT code (107 atoms): 1,172 s on 16 vCPUs (Intel Xeon).", "PBEsol relaxations and searches for lower states under strain of the perfect supercell, in the DFT code, 5 runs (108 atoms): 257 to 901 s each on 16 vCPUs (AMD EPYC).", "PBEsol relaxations and searches for lower states under strain, in the DFT code, 3 runs (107 atoms): 699 to 4,795 s each on 32 vCPUs (Intel Xeon).", "PBEsol saddle search, in the DFT code (107 atoms): 1,349 s on 16 vCPUs (Intel Xeon).", "PBEsol saddle search and search for lower states, in the DFT code (107 atoms): 2,147 s on 16 vCPUs (Intel Xeon).", "PBEsol saddle searches and searches for lower states under strain, in the DFT code, 3 runs (107 atoms): 680 to 4,463 s each on 32 vCPUs (AMD EPYC, Intel Xeon).", "r²SCAN relaxation and search for lower states of the perfect supercell, in the DFT code (108 atoms): 236 s on 16 vCPUs (AMD EPYC).", "r²SCAN relaxation and search for lower states, in the DFT code (107 atoms): 2,502 s on 32 vCPUs (Intel Xeon).", "r²SCAN saddle search and search for lower states, in the DFT code (107 atoms): 1,174 s on 32 vCPUs (AMD EPYC 9755).", "RPBE relaxation and search for lower states of the perfect supercell, in the DFT code (108 atoms): 69 s on 16 vCPUs (AMD EPYC).", "RPBE relaxation and search for lower states, in the DFT code (107 atoms): 456 s on 32 vCPUs (AMD EPYC 9755).", "RPBE saddle search and search for lower states, in the DFT code (107 atoms): 651 s on 32 vCPUs (Intel Xeon)."]}